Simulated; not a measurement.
{"formula": "Rb2NaScBr6", "space_group": "Fm-3m", "property": "band gap", "method": {"name": "HSE06, without phonons or spin–orbit coupling, but for the values that name the coupling", "program": "dft"}, "notes": ["The change that spin–orbit coupling makes to the gap is from HSE06 made self-consistent with it."], "values": {"band_gap_eV": 4.52, "gap_type": "direct", "valence_top_at": "Γ", "conduction_bottom_at": "Γ", "least_direct_gap_eV": 4.52, "band_gap_with_spin_orbit_eV": 4.41, "least_direct_gap_with_spin_orbit_eV": 4.41}, "structure": {"cell": {"a": 10.878}, "sites": [["Rb", "8c", 0.25, 0.25, 0.25], ["Na", "4a", 0, 0, 0], ["Sc", "4b", 0.5, 0.5, 0.5], ["Br", "24e", 0.2585, 0, 0]], "relaxed_in": "r²SCAN+rVV10", "starting_structure": "a calculated one from the Materials Project"}, "ground_state": {"method": "r²SCAN+rVV10", "program": "dft", "energy_above_hull_meV_per_atom": 11, "band_gap_eV": 3.54, "magnetic_order": "none"}, "notes_on_the_results": {"notes": ["The remaining notes are on the crystal's structure and ground state.", "The crystal lies 11 meV per atom above another structure of this formula, one from OQMD in space group P2_1/c."], "on_the_method": {"known_error": "In our tests on ten ionic halides to which it gave 4 to 6 eV, HSE06 was 1.1 to 2.6 eV narrower than the measured band gap."}}, "run_times": {"this_property": ["HSE06 single point with band energies (10 atoms, 16 k-points, bands at 2 k-points): 6 s on 16 vCPUs (Intel Xeon 6975P-C).", "r²SCAN+SOC single point with band energies (10 atoms, 3×3×3 k-mesh, with a search for the band edges over many further k-points): 4 s on 16 vCPUs (AMD EPYC).", "HSE06+SOC single point (10 atoms, 16 k-points): 17 s on 16 vCPUs (AMD EPYC).", "r²SCAN single point, 2 runs (10 atoms): 7 s (3×3×3 k-mesh) and 9 s (5×5×5 k-mesh) on 4 vCPUs.", "r²SCAN single point with band energies, 2 runs (10 atoms, 3×3×3 k-mesh): 6 s (bands at 8 k-points) and 8 s (bands at 21 k-points) on 4 vCPUs (AMD EPYC).", "Together these used 9.2 vCPU-minutes."]}}